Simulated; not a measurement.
{"formula": "Ag2GeTe4", "space_group": "I-42m", "property": "orbital make-up of the electronic states", "method": {"name": "r²SCAN+rVV10, with Löwdin's projections of the states", "program": "our DFT code", "known_error": "In our tests on 61 crystals, our DFT code and VASP agreed within 0.05 eV on a centre and 1 point on a share nine times in ten, but another choice of orbitals often changes a share by 10 to 60% of itself, and typically moves a centre by 0.1 eV, or by 0.3 for an early metal's d and 0.7 for a metal's p."}, "notes": ["Our DFT code projects the states on free atoms' orbitals, made orthogonal by Löwdin's method, and our own script averages over energy, so counts and shares are approximate.", "A shell's centre is the mean energy of the middle 80% of its filled states, over all its element's atoms, and its marks are the means around their 10% and 90% points. Its count includes its share of the bonds, so a formally empty shell has one too.", "Energies are from the Fermi level, and states are counted down to −12 eV, or −17 for Ge 4s, Ge 4p, Te 5s and Te 5p. A shell may have gaps between its marks, so its centre is a mean and needn't be a level. Weight in a distant band can pull a mark far out, and the centre too.", "Densities of states are of both spins, and are converged to about 5%, except beside narrow peaks and in dips. Those at the Fermi level are averaged over about 0.1 eV, so beside a steep edge they take in its tail.", "The rest of the states lies in shells that aren't named, such as most elements' outer s, or in no orbital, as between the atoms. Most metals' empty p shells aren't projected on, so their neighbours' counts and shares take in part of that weight.", "These states are calculated without spin–orbit coupling, which would split Te 5p."], "caution": "The crystal's structure or ground state is in some doubt; see the notes after the results.", "values": {"filled_shells": {"Ag 4d": {"electrons_per_atom": 9.8, "centre_eV": -4.45, "lower_mark_eV": -5.1, "upper_mark_eV": -2.9}, "Ge 4s": {"electrons_per_atom": 1.4, "centre_eV": -9.46, "lower_mark_eV": -12.7, "upper_mark_eV": -6.2}, "Ge 4p": {"electrons_per_atom": 2.5, "centre_eV": null, "lower_mark_eV": null, "upper_mark_eV": -2.0}, "Te 5s": {"electrons_per_atom": 1.8, "centre_eV": -11.18, "lower_mark_eV": -12.5, "upper_mark_eV": -6.2}, "Te 5p": {"electrons_per_atom": 4.3, "centre_eV": -2.61, "lower_mark_eV": -5.4, "upper_mark_eV": -0.5}}, "states_at_the_fermi_level_per_eV_per_atom": 0.77, "mean_states_per_eV_per_atom_in_ranges_from_the_fermi_level": {"−1.5 to 0 eV": 0.65, "−0.3 to 0 eV": 0.63, "0 to 0.3 eV": 0.74, "0 to 1.5 eV": 0.3}, "shares_at_the_fermi_level_percent": {"Te 5p": 84, "Ag 4d": 11, "Ge 4p": 1, "the rest": 3}, "states_at_the_fermi_level_per_eV_per_atom_of_its_element": {"Ag 4d": 0.28, "Ge 4s": 0.021, "Ge 4p": 0.06, "Te 5s": 0.007, "Te 5p": 1.14}}, "structure": {"cell": {"a": 5.828, "c": 12.451}, "sites": [["Ag", "4d", 0, 0.5, 0.25], ["Ge", "2a", 0, 0, 0], ["Te", "8i", 0.2285, 0.2285, 0.3926]], "relaxed_in": "r²SCAN+rVV10", "starting_structure": "a calculated one from the Alexandria database"}, "ground_state": {"method": "r²SCAN+rVV10", "program": "our DFT code", "energy_above_hull_meV_per_atom": 96, "magnetic_order": "none"}, "notes_on_the_results": {"notes": ["Part of Ge 4p lies far down, among the s bands, which pull its lower mark down to −11.4 eV, and can pull its centre too, which comes out at −4.73 eV, so neither is given as a value.", "Within 1.5 eV of the Fermi level the density of states, per eV and atom and averaged over about 0.1 eV, is highest (0.90) at +0.05 eV. It stays above half of that from −2.03 to +0.28 eV, which reaches beyond those 1.5 eV. Within 1.5 eV of the Fermi level it is lowest (0.033) at +0.75 eV.", "The remaining notes are on the crystal's structure and ground state.", "Spin–orbit coupling takes the ground state's density of states at the Fermi level from 0.77 to 0.60 per eV per atom. So large a change may come from a sharp peak, and is then unreliable."]}, "run_times": {"this_property": ["Our DFT code, r²SCAN+rVV10 single point with density of states (7 atoms, 7×7×7 k-mesh, 13×13×13 k-mesh for the density of states): 27 s on 16 vCPUs (AMD EPYC)."]}}